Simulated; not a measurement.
{"formula": "Na2SrIrO4", "space_group": "I-4m2", "property": "Bader charges", "method": {"name": "r²SCAN, with Bader's analysis of the density", "program": "our DFT code", "known_error": "In our tests on over 100 crystals, our DFT code's and VASP's mean charges of an element differed by 0.01 e in the median, and by about 0.3 e at most, in perchlorates, where our DFT code's match a calculation with all the electrons."}, "notes": ["A Bader charge is not an oxidation state: in a salt it's usually smaller, and in an alloy it also counts how the atoms share the space.", "Our own script averages the atoms' charges, and gives any maximum of the density on a bond between two like atoms of a non-metal or metalloid to those atoms.", "The values leave out spin–orbit coupling.", "The remaining notes are on the crystal's structure and ground state.", "With spin–orbit coupling a gap in r²SCAN is usually too narrow, so it needn't be nearer the real one than the gap without.", "The magnetic orders were compared without spin–orbit coupling, which is strong on Ir, and can change which is lowest.", "r²SCAN can choose the wrong magnetic order, or give one to a crystal that really has none."], "caution": "The crystal's structure or ground state is in some doubt; see the notes after the results.", "structure": {"cell": {"a": 5.866, "c": 6.552}, "sites": [["Na", "2a", 0, 0, 0], ["Na", "2c", 0, 0.5, 0.25], ["Sr", "2b", 0, 0, 0.5], ["Ir", "2d", 0, 0.5, 0.75], ["O", "8h", 0.2711, 0.7711, 0.25]], "relaxed_in": "r²SCAN", "starting_structure": "a calculated one from the Alexandria database"}, "values": {"mean_charges_e": {"Na": 0.88, "Sr": 1.61, "Ir": 1.36, "O": -1.18}, "mean_basin_volumes_Å3": {"Na": 8.4, "Sr": 16.3, "Ir": 19.8, "O": 15.0}}, "ground_state": {"method": "r²SCAN", "program": "our DFT code", "energy_above_hull_meV_per_atom": 45, "magnetic_order": "antiferromagnetic"}, "notes_on_the_results": {"notes": ["The remaining notes are on the crystal's structure and ground state.", "Without a U, the gap in r²SCAN of a compound with moments on an open d shell can be several times too narrow."]}, "run_times": {"this_property": ["Our DFT code, r²SCAN single point with Bader charges (16 atoms, 192 k-points, spin-polarised): 24 s on 16 vCPUs (Intel Xeon)."]}}